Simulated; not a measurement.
{"material": "amorphous Si₀.₈B₀.₂O₁.₉ on Si", "family": "amorphous insulators on silicon, germanium and other cubic channels", "design": {"channel": "Si", "host": "Si", "guest": "B", "share": 0.2, "nitrogen": 0}, "what": "one periodic stack of amorphous Si₀.₈B₀.₂O₁.₉ and Si(001), with two interfaces", "formula": "B8O92Si120", "method": "A stack is periodic, with two abrupt interfaces on Si(001), and has no native oxide, interlayer, hydrogen or fixed charge. The insulator has just enough extra anions to take the electrons of the faces' cut bonds. The insulator was melted and quenched between the faces by the learned potential PET-MAD, with every mass set to 25 u, under restraints that keep the channel whole, its back bonds free of anions, the anions apart and the film unpolarised. Then r²SCAN relaxed it for up to about eight steps at one k-point, with the channel's inner planes held, and lined up the two sides by the potentials at their atoms. The insulator's edges are medians over 6 cells of the glass alone, which PET-MAD quenched and r²SCAN relaxed. They are from PBE0 with 1/ε∞ of exact exchange, in one snapshot of PET-MAD's zero-point and 300 K vibrations. The channel's edges are HSE06's at r²SCAN's lattice, with the valence edge raised as spin–orbit coupling raises r²SCAN's. The code is our DFT code, but for the channel's lattice and spin–orbit shift and the glass's ε∞, which are VASP's.", "check_against_measurements": {"summary": "This method failed its check, against internal photoemission from one group on 12 channels and photoemission from seven groups on silicon. Between channels, a change in the insulator's conduction edge over the channel's valence edge was 0.68 eV off (root mean square), where 0.5 was allowed and predicting no change gives 0.70. A change of insulator was 0.69 eV off for electrons, against 0.64, and 0.87 for holes, against 0.92. Without silica, both were about twice as far off as predicting no change. Against internal photoemission, the conduction edges of insulators other than silica lay 0.5 eV too low on silicon, on average, and 0.5 eV too high on germanium. Barriers for holes were 0.7 eV too high on average, and Al₂O₃'s and HfO₂'s on silicon 0.9 to 2.3 eV too high. Nine of the alloy channels weren't compared, SiGe among them. The channel's gap, which the barrier for electrons subtracts, is unchecked, as are the density, the permittivity and the bonds.", "properties": {}}, "caveats": ["The potential feels no long-range field, and it sets where the ions near the interface end up, and so the interface's dipole. Melting eight pairs again in r²SCAN moved their mean barriers by up to 0.7 eV, and the standard errors leave that out.", "A stack has a gap if r²SCAN gives it over 0.3 eV at its one k-point. The others are averaged in, and the mean is unsound if they are the majority.", "By our own rule, a cell is partly crystallised if its cations' strongest Bragg peak is over half a perfect crystal's. Glassy ones have 0.15 to 0.4 of it, and some lie between.", "The hybrid's gaps of these glasses can miss those of real films by about 2 eV either way. Silica's is 9.9 eV against a measured 8.9 (Afanas'ev and Stesmans, 2000)."], "against_photoemission": "This very pair wasn't compared. In the check's SiO₂ on Si, the insulator's conduction edge over the channel's valence edge is 0.11 eV below the median of 3 series of measurements (whose values span 0.2 eV), and the barrier for holes is 1.13 eV above the median of 5 series of measurements (whose values span 0.5 eV). This design may miss by another amount.", "this_stack": {"electron_barrier_ev": 2.623, "hole_barrier_ev": 6.378, "r2scan_gap_at_one_k_point_ev": 1.008}, "mean_of_all_stacks": {"electron_barrier_ev": 3.015, "hole_barrier_ev": 5.987, "percent_with_a_gap": 100.0}, "partly_crystallised": false, "strongest_bragg_peak_of_the_cations": 0.236, "mean_atom_of_the_channel_faces": {"bonds_to_insulator_anions": 2.0, "bonds_to_insulator_cations": 0.0, "bonds_along_the_face": 0.0, "share_with_under_four_bonds": 0.062}, "largest_force_left_ev_angstrom": 0.062, "quench_ps": 13.8, "structure_from_learned_potential": {"lattice_angstrom": [[10.88, 0.0, 0.0], [0.0, 10.88, 0.0], [0.0, 0.0, 30.52]], "sites_fractional": [["Si", 0.0303, 0.0205, 0.4457], ["Si", 0.2301, 0.2388, 0.4468], ["Si", 0.9713, 0.4658, 0.441], ["Si", 0.2622, 0.7689, 0.4361], ["Si", 0.4725, 0.9533, 0.4233], ["Si", 0.7632, 0.2666, 0.4397], ["Si", 0.4921, 0.5044, 0.4442], ["Si", 0.7882, 0.6952, 0.4778], ["Si", 0.1239, 0.3721, 0.3987], ["Si", 0.3775, 0.1343, 0.4022], ["Si", 0.1219, 0.881, 0.397], ["Si", 0.3696, 0.6203, 0.3969], ["Si", 0.6266, 0.3863, 0.3997], ["Si", 0.8726, 0.1157, 0.4022], ["Si", 0.6447, 0.8542, 0.4029], ["Si", 0.863, 0.6278, 0.4064], ["Si", 0.9968, 0.2435, 0.3564], ["Si", 0.2527, 0.0058, 0.3554], ["Si", 0.9936, 0.7478, 0.3585], ["Si", 0.2454, 0.4972, 0.3544], ["Si", 0.5034, 0.2546, 0.357], ["Si", 0.7457, 0.9955, 0.357], ["Si", 0.5017, 0.7505, 0.3565], ["Si", 0.7506, 0.507, 0.3562], ["Si", 0.125, 0.125, 0.3119], ["Si", 0.375, 0.375, 0.3119], ["Si", 0.125, 0.625, 0.3119], ["Si", 0.375, 0.875, 0.3119], ["Si", 0.625, 0.125, 0.3119], ["Si", 0.875, 0.375, 0.3119], ["Si", 0.625, 0.625, 0.3119], ["Si", 0.875, 0.875, 0.3119], ["Si", 0.0, 0.0, 0.2674], ["Si", 0.25, 0.25, 0.2674], ["Si", 0.0, 0.5, 0.2674], ["Si", 0.25, 0.75, 0.2674], ["Si", 0.5, 0.0, 0.2674], ["Si", 0.75, 0.25, 0.2674], ["Si", 0.5, 0.5, 0.2674], ["Si", 0.75, 0.75, 0.2674], ["Si", 0.125, 0.375, 0.2228], ["Si", 0.375, 0.125, 0.2228], ["Si", 0.125, 0.875, 0.2228], ["Si", 0.375, 0.625, 0.2228], ["Si", 0.625, 0.375, 0.2228], ["Si", 0.875, 0.125, 0.2228], ["Si", 0.625, 0.875, 0.2228], ["Si", 0.875, 0.625, 0.2228], ["Si", 0.0, 0.25, 0.1782], ["Si", 0.25, 0.0, 0.1782], ["Si", 0.0, 0.75, 0.1782], ["Si", 0.25, 0.5, 0.1782], ["Si", 0.5, 0.25, 0.1782], ["Si", 0.75, 0.0, 0.1782], ["Si", 0.5, 0.75, 0.1782], ["Si", 0.75, 0.5, 0.1782], ["Si", 0.125, 0.125, 0.1337], ["Si", 0.375, 0.375, 0.1337], ["Si", 0.125, 0.625, 0.1337], ["Si", 0.375, 0.875, 0.1337], ["Si", 0.625, 0.125, 0.1337], ["Si", 0.875, 0.375, 0.1337], ["Si", 0.625, 0.625, 0.1337], ["Si", 0.875, 0.875, 0.1337], ["Si", 0.0009, 0.9997, 0.0862], ["Si", 0.2516, 0.249, 0.0872], ["Si", 0.9993, 0.5005, 0.0914], ["Si", 0.249, 0.7533, 0.0882], ["Si", 0.5037, 0.9992, 0.0886], ["Si", 0.7508, 0.2456, 0.089], ["Si", 0.4991, 0.4991, 0.0871], ["Si", 0.7498, 0.7522, 0.0874], ["Si", 0.1138, 0.3724, 0.0461], ["Si", 0.3871, 0.1279, 0.0431], ["Si", 0.1332, 0.8827, 0.04], ["Si", 0.3705, 0.6259, 0.0429], ["Si", 0.6261, 0.3676, 0.0441], ["Si", 0.8702, 0.1207, 0.0411], ["Si", 0.6275, 0.8779, 0.0408], ["Si", 0.8857, 0.63, 0.0459], ["Si", 0.9664, 0.2741, 0.9991], ["Si", 0.282, 0.9959, 0.9954], ["Si", 0.0315, 0.7296, 0.9984], ["Si", 0.2194, 0.5134, 0.0036], ["Si", 0.5337, 0.2215, 0.9946], ["Si", 0.7387, 0.0114, 0.9909], ["Si", 0.4718, 0.7785, 0.0003], ["Si", 0.7727, 0.4843, 0.0075], ["O", 0.0366, 0.5181, 0.485], ["O", 0.6487, 0.9396, 0.7471], ["O", 0.3819, 0.191, 0.6075], ["Si", 0.3562, 0.8761, 0.5607], ["O", 0.9853, 0.2466, 0.7149], ["O", 0.3509, 0.8295, 0.6112], ["O", 0.6221, 0.5079, 0.6896], ["O", 0.8285, 0.6371, 0.6846], ["Si", 0.2627, 0.1395, 0.9029], ["O", 0.2898, 0.487, 0.7236], ["O", 0.9659, 0.9109, 0.877], ["O", 0.6378, 0.7779, 0.6816], ["Si", 0.6658, 0.9477, 0.7996], ["O", 0.8035, 0.95, 0.9459], ["Si", 0.7481, 0.5668, 0.5574], ["O", 0.4347, 0.0004, 0.5571], ["O", 0.1834, 0.3163, 0.5963], ["O", 0.4749, 0.4893, 0.9558], ["O", 0.7738, 0.5619, 0.5042], ["O", 0.6906, 0.2828, 0.8309], ["O", 0.3111, 0.0218, 0.7889], ["O", 0.2592, 0.416, 0.9665], ["O", 0.3708, 0.8713, 0.4499], ["O", 0.2192, 0.901, 0.5418], ["O", 0.3713, 0.5964, 0.8042], ["Si", 0.6846, 0.642, 0.7001], ["O", 0.9122, 0.6771, 0.7763], ["Si", 0.5558, 0.6997, 0.5195], ["O", 0.1219, 0.1388, 0.8837], ["O", 0.1463, 0.8685, 0.6443], ["O", 0.0963, 0.0978, 0.5669], ["Si", 0.1124, 0.185, 0.7002], ["O", 0.6218, 0.5822, 0.8941], ["O", 0.3744, 0.8821, 0.9831], ["O", 0.6727, 0.7779, 0.4992], ["O", 0.0288, 0.3637, 0.8851], ["O", 0.0024, 0.2114, 0.9523], ["O", 0.8682, 0.3833, 0.9863], ["Si", 0.3267, 0.3284, 0.6078], ["Si", 0.7635, 0.6051, 0.8822], ["O", 0.7263, 0.0282, 0.6763], ["B", 0.1441, 0.7584, 0.7911], ["O", 0.6071, 0.6182, 0.5607], ["O", 0.1393, 0.0661, 0.7308], ["B", 0.041, 0.8989, 0.8415], ["O", 0.9623, 0.2893, 0.5869], ["O", 0.3401, 0.4991, 0.8916], ["O", 0.5301, 0.7252, 0.955], ["Si", 0.0809, 0.21, 0.6008], ["O", 0.9008, 0.2485, 0.7947], ["Si", 0.0014, 0.566, 0.7913], ["O", 0.7399, 0.8238, 0.8126], ["O", 0.3424, 0.4018, 0.6539], ["Si", 0.4186, 0.0556, 0.8239], ["O", 0.8751, 0.3572, 0.4563], ["Si", 0.1746, 0.9881, 0.7738], ["O", 0.026, 0.7173, 0.6888], ["O", 0.5313, 0.9567, 0.8221], ["Si", 0.8161, 0.2957, 0.5864], ["Si", 0.1387, 0.6034, 0.5079], ["O", 0.2528, 0.4154, 0.8091], ["O", 0.9105, 0.7563, 0.4995], ["Si", 0.8065, 0.1899, 0.8303], ["O", 0.7583, 0.5879, 0.8293], ["Si", 0.9126, 0.3261, 0.7503], ["O", 0.8436, 0.669, 0.5774], ["Si", 0.3343, 0.3963, 0.5158], ["O", 0.7672, 0.2158, 0.5453], ["B", 0.662, 0.2066, 0.5214], ["O", 0.5892, 0.0907, 0.6165], ["O", 0.7554, 0.0589, 0.8134], ["Si", 0.0071, 0.2219, 0.8995], ["Si", 0.5582, 0.3064, 0.8085], ["O", 0.1282, 0.1323, 0.4483], ["B", 0.1269, 0.7654, 0.6712], ["O", 0.0066, 0.5387, 0.842], ["O", 0.0228, 0.9786, 0.4964], ["O", 0.4781, 0.1823, 0.8065], ["O", 0.8616, 0.5009, 0.8982], ["O", 0.435, 0.3996, 0.4766], ["Si", 0.768, 0.6908, 0.7924], ["O", 0.5261, 0.6148, 0.4775], ["O", 0.1266, 0.62, 0.9835], ["Si", 0.2699, 0.5261, 0.7737], ["O", 0.705, 0.566, 0.9702], ["O", 0.0901, 0.1504, 0.6493], ["Si", 0.6417, 0.3738, 0.7147], ["O", 0.1812, 0.8392, 0.761], ["O", 0.9833, 0.7903, 0.9526], ["O", 0.0929, 0.7828, 0.8307], ["O", 0.2577, 0.5221, 0.5168], ["O", 0.8553, 0.8484, 0.7056], ["O", 0.7653, 0.435, 0.5802], ["Si", 0.9516, 0.741, 0.5511], ["B", 0.2841, 0.3903, 0.6939], ["Si", 0.6718, 0.1516, 0.6545], ["O", 0.6778, 0.6572, 0.7528], ["O", 0.2536, 0.0683, 0.9499], ["O", 0.6721, 0.2073, 0.477], ["O", 0.6033, 0.2524, 0.6859], ["B", 0.2596, 0.8076, 0.6396], ["O", 0.5634, 0.3649, 0.7594], ["B", 0.9649, 0.4661, 0.8762], ["O", 0.4342, 0.7744, 0.5332], ["Si", 0.3641, 0.478, 0.8413], ["O", 0.1436, 0.6271, 0.7781], ["O", 0.9857, 0.8753, 0.5699], ["Si", 0.4878, 0.1211, 0.5804], ["Si", 0.7129, 0.8987, 0.7017], ["O", 0.0774, 0.6592, 0.5517], ["O", 0.993, 0.4495, 0.7599], ["O", 0.0689, 0.9922, 0.8125], ["O", 0.6356, 0.1169, 0.9777], ["Si", 0.0835, 0.965, 0.5448], ["O", 0.8791, 0.1781, 0.8761], ["O", 0.244, 0.7105, 0.6689], ["Si", 0.8877, 0.8504, 0.9185], ["O", 0.7765, 0.2348, 0.632], ["O", 0.4911, 0.4046, 0.8386], ["O", 0.3901, 0.3911, 0.5649], ["B", 0.9026, 0.7364, 0.6929], ["O", 0.4665, 0.2727, 0.9516], ["O", 0.3042, 0.2801, 0.9008], ["Si", 0.5759, 0.5874, 0.9444], ["O", 0.8055, 0.7413, 0.8974], ["O", 0.3536, 0.0589, 0.8712], ["O", 0.5479, 0.1976, 0.5398], ["O", 0.2233, 0.2845, 0.7045], ["O", 0.7853, 0.3665, 0.728], ["O", 0.1845, 0.7146, 0.477], ["Si", 0.3723, 0.3896, 0.9323], ["O", 0.252, 0.2807, 0.4981]]}, "structure_after_r2scan": {"lattice_angstrom": [[10.88, 0.0, 0.0], [0.0, 10.88, 0.0], [0.0, 0.0, 30.52]], "sites_fractional": [["Si", 0.0359, 0.0198, 0.4469], ["Si", 0.2348, 0.2354, 0.4473], ["Si", 0.9814, 0.4599, 0.4426], ["Si", 0.2676, 0.7666, 0.4373], ["Si", 0.4761, 0.9526, 0.4261], ["Si", 0.7708, 0.2662, 0.4415], ["Si", 0.5038, 0.5029, 0.4458], ["Si", 0.8075, 0.6838, 0.4806], ["Si", 0.1286, 0.3672, 0.3988], ["Si", 0.3824, 0.1329, 0.4036], ["Si", 0.1271, 0.88, 0.3981], ["Si", 0.3739, 0.6156, 0.399], ["Si", 0.6337, 0.3845, 0.4006], ["Si", 0.8752, 0.1128, 0.4036], ["Si", 0.6429, 0.853, 0.4015], ["Si", 0.873, 0.6227, 0.4083], ["Si", 0.9969, 0.242, 0.3567], ["Si", 0.2549, 0.0068, 0.3558], ["Si", 0.9959, 0.7487, 0.3589], ["Si", 0.247, 0.4971, 0.355], ["Si", 0.5049, 0.2554, 0.3573], ["Si", 0.7464, 0.9963, 0.3568], ["Si", 0.4998, 0.7478, 0.3563], ["Si", 0.7542, 0.5084, 0.3567], ["Si", 0.125, 0.125, 0.3119], ["Si", 0.375, 0.375, 0.3119], ["Si", 0.125, 0.625, 0.3119], ["Si", 0.375, 0.875, 0.3119], ["Si", 0.625, 0.125, 0.3119], ["Si", 0.875, 0.375, 0.3119], ["Si", 0.625, 0.625, 0.3119], ["Si", 0.875, 0.875, 0.3119], ["Si", 0.0, 0.0, 0.2674], ["Si", 0.25, 0.25, 0.2674], ["Si", 0.0, 0.5, 0.2674], ["Si", 0.25, 0.75, 0.2674], ["Si", 0.5, 0.0, 0.2674], ["Si", 0.75, 0.25, 0.2674], ["Si", 0.5, 0.5, 0.2674], ["Si", 0.75, 0.75, 0.2674], ["Si", 0.125, 0.375, 0.2228], ["Si", 0.375, 0.125, 0.2228], ["Si", 0.125, 0.875, 0.2228], ["Si", 0.375, 0.625, 0.2228], ["Si", 0.625, 0.375, 0.2228], ["Si", 0.875, 0.125, 0.2228], ["Si", 0.625, 0.875, 0.2228], ["Si", 0.875, 0.625, 0.2228], ["Si", 0.0, 0.25, 0.1782], ["Si", 0.25, 0.0, 0.1782], ["Si", 0.0, 0.75, 0.1782], ["Si", 0.25, 0.5, 0.1782], ["Si", 0.5, 0.25, 0.1782], ["Si", 0.75, 0.0, 0.1782], ["Si", 0.5, 0.75, 0.1782], ["Si", 0.75, 0.5, 0.1782], ["Si", 0.125, 0.125, 0.1337], ["Si", 0.375, 0.375, 0.1337], ["Si", 0.125, 0.625, 0.1337], ["Si", 0.375, 0.875, 0.1337], ["Si", 0.625, 0.125, 0.1337], ["Si", 0.875, 0.375, 0.1337], ["Si", 0.625, 0.625, 0.1337], ["Si", 0.875, 0.875, 0.1337], ["Si", 0.0012, 0.999, 0.0871], ["Si", 0.2515, 0.2489, 0.0881], ["Si", 1.0, 0.4993, 0.0919], ["Si", 0.2497, 0.7526, 0.0887], ["Si", 0.5038, 0.9986, 0.0892], ["Si", 0.7509, 0.2451, 0.0896], ["Si", 0.4991, 0.4988, 0.0879], ["Si", 0.75, 0.7516, 0.0883], ["Si", 0.1137, 0.3698, 0.0469], ["Si", 0.3858, 0.1278, 0.0444], ["Si", 0.1322, 0.8821, 0.0411], ["Si", 0.3706, 0.6242, 0.0438], ["Si", 0.6252, 0.3671, 0.0453], ["Si", 0.8705, 0.1188, 0.0424], ["Si", 0.627, 0.8756, 0.042], ["Si", 0.8848, 0.6294, 0.0472], ["Si", 0.9646, 0.2729, 0.001], ["Si", 0.2816, 0.994, 0.9979], ["Si", 0.0306, 0.7281, 0.0009], ["Si", 0.2181, 0.5128, 0.0056], ["Si", 0.5334, 0.2204, 0.9973], ["Si", 0.7366, 0.0102, 0.9937], ["Si", 0.4713, 0.7774, 0.002], ["Si", 0.7725, 0.4833, 0.0098], ["O", 0.0527, 0.5075, 0.4866], ["O", 0.6514, 0.9343, 0.7505], ["O", 0.408, 0.1962, 0.6148], ["Si", 0.3644, 0.8639, 0.5619], ["O", 0.9954, 0.2604, 0.7152], ["O", 0.3453, 0.7886, 0.6076], ["O", 0.625, 0.5026, 0.6911], ["O", 0.8318, 0.6311, 0.6884], ["Si", 0.2616, 0.1378, 0.9053], ["O", 0.2839, 0.4795, 0.7267], ["O", 0.9622, 0.9068, 0.8795], ["O", 0.6416, 0.773, 0.6854], ["Si", 0.6592, 0.9369, 0.8034], ["O", 0.8002, 0.9475, 0.9485], ["Si", 0.7634, 0.5634, 0.5614], ["O", 0.4323, 0.9907, 0.5718], ["O", 0.1967, 0.3024, 0.5992], ["O", 0.4738, 0.4879, 0.9593], ["O", 0.7905, 0.5524, 0.5087], ["O", 0.6935, 0.276, 0.8289], ["O", 0.303, 0.0208, 0.7916], ["O", 0.2572, 0.4166, 0.9678], ["O", 0.3737, 0.8694, 0.4523], ["O", 0.2327, 0.896, 0.5402], ["O", 0.3723, 0.5889, 0.8058], ["Si", 0.6871, 0.6357, 0.7027], ["O", 0.9107, 0.672, 0.7806], ["Si", 0.5752, 0.698, 0.5205], ["O", 0.1212, 0.1373, 0.8855], ["O", 0.1569, 0.8519, 0.648], ["O", 0.1105, 0.0868, 0.5688], ["Si", 0.1149, 0.1837, 0.7011], ["O", 0.62, 0.5765, 0.8967], ["O", 0.3747, 0.8818, 0.9849], ["O", 0.6955, 0.7711, 0.5012], ["O", 0.029, 0.3627, 0.8873], ["O", 0.9989, 0.2099, 0.9537], ["O", 0.8673, 0.3825, 0.9882], ["Si", 0.3384, 0.326, 0.6103], ["Si", 0.7622, 0.6002, 0.886], ["O", 0.7345, 0.0237, 0.6809], ["B", 0.1412, 0.7556, 0.7938], ["O", 0.6233, 0.6185, 0.5633], ["O", 0.1317, 0.0659, 0.7334], ["B", 0.0365, 0.8955, 0.8441], ["O", 0.9736, 0.2803, 0.586], ["O", 0.3474, 0.4957, 0.8934], ["O", 0.5289, 0.7244, 0.9564], ["Si", 0.0903, 0.2002, 0.6015], ["O", 0.8975, 0.22, 0.7914], ["Si", 0.0002, 0.5635, 0.798], ["O", 0.7285, 0.8106, 0.8164], ["O", 0.3456, 0.4035, 0.6564], ["Si", 0.4141, 0.0504, 0.8255], ["O", 0.8833, 0.3543, 0.4595], ["Si", 0.1676, 0.9858, 0.7758], ["O", 0.0294, 0.7109, 0.6942], ["O", 0.5218, 0.946, 0.8235], ["Si", 0.8277, 0.2937, 0.5898], ["Si", 0.1525, 0.5968, 0.5085], ["O", 0.2513, 0.4103, 0.8124], ["O", 0.9309, 0.7431, 0.5023], ["Si", 0.8057, 0.1782, 0.8307], ["O", 0.7601, 0.5779, 0.8331], ["Si", 0.9142, 0.3198, 0.7531], ["O", 0.8613, 0.664, 0.5812], ["Si", 0.3488, 0.394, 0.5165], ["O", 0.763, 0.2193, 0.5509], ["B", 0.6646, 0.2034, 0.5239], ["O", 0.6117, 0.0869, 0.6172], ["O", 0.7477, 0.0447, 0.8209], ["Si", 0.0063, 0.2205, 0.9011], ["Si", 0.5586, 0.2982, 0.8082], ["O", 0.1303, 0.1331, 0.4546], ["B", 0.1304, 0.7482, 0.6736], ["O", 0.0098, 0.5472, 0.8493], ["O", 0.0262, 0.9721, 0.4976], ["O", 0.4798, 0.1732, 0.8073], ["O", 0.8612, 0.4976, 0.9028], ["O", 0.4579, 0.3974, 0.4806], ["Si", 0.7651, 0.6803, 0.796], ["O", 0.5411, 0.6134, 0.4791], ["O", 0.1256, 0.6193, 0.9855], ["Si", 0.2673, 0.5201, 0.7766], ["O", 0.7034, 0.5659, 0.9727], ["O", 0.09, 0.1443, 0.651], ["Si", 0.6461, 0.369, 0.716], ["O", 0.1765, 0.8361, 0.7632], ["O", 0.9808, 0.7881, 0.9551], ["O", 0.092, 0.7809, 0.8335], ["O", 0.277, 0.5226, 0.5167], ["O", 0.8584, 0.8409, 0.7109], ["O", 0.78, 0.4352, 0.5874], ["Si", 0.9707, 0.7305, 0.5536], ["B", 0.2867, 0.3854, 0.6956], ["Si", 0.6887, 0.1471, 0.6564], ["O", 0.6786, 0.6446, 0.7557], ["O", 0.2514, 0.0666, 0.9521], ["O", 0.6814, 0.21, 0.4801], ["O", 0.6157, 0.2473, 0.6867], ["B", 0.2589, 0.7768, 0.638], ["O", 0.561, 0.3563, 0.7591], ["B", 0.9659, 0.4669, 0.881], ["O", 0.4583, 0.7808, 0.5336], ["Si", 0.367, 0.471, 0.8431], ["O", 0.1419, 0.6227, 0.7821], ["O", 0.006, 0.865, 0.5719], ["Si", 0.4994, 0.1147, 0.585], ["Si", 0.7175, 0.8937, 0.7055], ["O", 0.0949, 0.6463, 0.5544], ["O", 0.9887, 0.439, 0.7713], ["O", 0.0623, 0.9885, 0.8145], ["O", 0.6353, 0.1165, 0.98], ["Si", 0.0957, 0.9571, 0.5442], ["O", 0.8798, 0.1784, 0.8763], ["O", 0.2386, 0.68, 0.6674], ["Si", 0.8842, 0.8474, 0.9214], ["O", 0.7983, 0.2293, 0.6365], ["O", 0.4923, 0.3951, 0.839], ["O", 0.3983, 0.3866, 0.5668], ["B", 0.9057, 0.7298, 0.6975], ["O", 0.4656, 0.271, 0.9542], ["O", 0.3032, 0.2784, 0.9033], ["Si", 0.5742, 0.5859, 0.9469], ["O", 0.8022, 0.7375, 0.9005], ["O", 0.353, 0.058, 0.8733], ["O", 0.5497, 0.1774, 0.5401], ["O", 0.2327, 0.275, 0.7052], ["O", 0.7874, 0.3668, 0.7323], ["O", 0.1913, 0.7131, 0.479], ["Si", 0.3728, 0.3875, 0.9351], ["O", 0.264, 0.2823, 0.498]]}, "definitions": "The barrier for holes is the channel's valence edge less the insulator's, and that for electrons is the insulator's conduction edge less the channel's. By our own rule, the glass's valence edge passes over one filled level for every 20 anions, which in oxides usually puts it 0.2 to 0.7 eV under the highest, and with nitrogen can put it further. Its conduction edge passes over up to as many empty levels that are spread over fewer than ten atoms.", "run_times": ["r²SCAN and HSE06 on the channel's crystal in our DFT code (8 atoms): 26 s on 16 vCPUs (Intel Xeon).", "melt, quench and vibrations of the glass with PET-MAD, 6 runs (116 atoms): 1,017 to 2,958 s each on 4 vCPUs (AMD EPYC, Intel Xeon).", "r²SCAN relaxation of the glass in our DFT code, 6 runs (116 atoms): 87 to 425 s each on 16 vCPUs (AMD EPYC, Intel Xeon).", "levels of the glass in our DFT code, once with HSE06 and twice with dielectric-dependent PBE0, 6 runs (116 atoms): 215 to 599 s each on 16 vCPUs (AMD EPYC, Intel Xeon).", "melt and quench of the insulator on the channel with PET-MAD, 10 runs (220 atoms): 550 to 1,357 s each on 16 vCPUs (AMD EPYC, Intel Xeon).", "r²SCAN relaxation of the stack in our DFT code, 10 runs (220 atoms): 122 to 231 s each on 16 vCPUs (Intel Xeon)."]}